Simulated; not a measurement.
{"series": "Scattering at the faces of Ru (hcp), with a thin quenched layer of Al2O3", "what_changes": "the face", "about": "These values are gathered from the members' own records, and the series may have further members that aren't given here. A pair of members is compared in the methods that have both. The methods disagree on it if two put it in opposite orders, each by more than any stated margin, and it's otherwise too close to tell if one is within that margin. Signs are counted likewise. A percentage is null where the mean size is within the margin. Agreement between methods doesn't show that they're right.", "quantities": [{"quantity": "drift_lost", "methods_and_checks": ["Plane-wave PAW DFT in the DFT code gave the probabilities with which the face reflects each Bloch state at the Fermi level of a half-infinite crystal into each other one. Boltzmann's equation then gave what that costs a current along the face, with the crystal's own band velocities and one mean free path for all states. Nothing is fitted. Structures were relaxed in r²SCAN (with rVV10 under a sheet), in cells about 1 nm wide, but for steps and ordered layers. A learned potential first relaxed any defects and roughness, and annealed or melted any cover that was laid at random, which may have ordered. All methods share those structures. Faces and their endings were chosen by their geometry, and not by their energies. drift_lost is 0 for a face that keeps every electron's velocity along it, and 1 for a diffuse one, and it passes 1 where electrons are turned back. One minus it is the specularity that gives a thick film the same resistivity under Fuchs' boundary condition on this crystal's own Fermi surface. That isn't the one that the free-electron formula would fit, nor the share that keeps its wavevector. The added resistivity times the thickness is for one such face on a film that is much thicker than the mean free path, and doesn't depend on that path. Both are means over the current's directions in the face, unless one is named. A point defect's cross-section is the rise in drift_lost over the flat bare face's, times the area for each defect. The atoms are frozen. Left out are roughness on scales beyond the cell, any conduction by surface states or by a covering layer itself, collisions while an electron lingers at the face, and a thin film's own quantised bands. This method missed its lab check. The main method differed from 14 measured rises in resistivity of thin single-crystal films, of 6 elemental metals, by a factor of 1.8 on average (all too low), with a guessed roughness or cover and the other face diffuse. In the one magnet it was over fourfold too low. It differed from 12 measured effects of covering or roughening a face by a factor of 2.0 on average, and on differences between one metal's covers did hardly better than predicting none. Nearly all of those measurements are from one laboratory. No compound has a firm check. Earlier calculations of scattering at faces missed too. For adsorbates in eight small cells, a cutoff of 570 eV, a thicker slab and a denser self-consistent mesh each moved drift_lost by at most 1.5%, four times the summed k-points by at most 3% (but one bare face's by 7%), and a deeper and finer relaxation by at most 6%. Cells 1.5 times as wide moved it by at most 3% for four rough faces and by +13% for an oxidised one, and raised four lone adsorbates' cross-sections by 0 to 23%. A smearing of 0.2 eV can itself change a face's reflections. Quantum wave packets, in tight-binding models fitted to DFT, were run on wide unrelaxed films 4 to 10 nm thick, with a lifetime of 15 fs. Their rise over the bulk's resistivity was the following multiple of this model's for the same finite film: 1.07 to 1.4 for rough Cu(111) and Cu(100), 1.4 to 1.6 for rough Rh(111), 1.6 to 2.4 for rough Mo(100), 0.8 to 0.9 for flat Cu(111), 1.2 to 1.3 for flat Rh(111), and 1.6 to 1.9 for flat Mo(100). On flat Cu(100) they gave a rise of 2 to 4%, where this model gives under 0.5%."], "members": [{"member": "Ru(0001)", "note": "Its two samples' drift_lost differs by 0.14.", "r²SCAN": 0.489, "PBEsol": 0.484, "LAK": 0.496}, {"member": "Ru(10-10), ending in Ru that lies 0.78 Å above the next layer", "r²SCAN": 0.809, "PBEsol": 0.802, "LAK": 0.818}, {"member": "Ru(10-11), ending in Ru that lies 0.34 Å above the next layer", "r²SCAN": 0.78, "PBEsol": 0.778, "LAK": 0.788}, {"member": "Ru(11-20)", "r²SCAN": 0.807, "PBEsol": 0.806, "LAK": 0.805}], "agreement": {"margin": 0.02, "all methods": {"on_each_member's_sign": {"agree": 4, "disagree": 0}, "on_each_pair's_order": {"agree": 4, "disagree": 0, "too_close_to_tell": 2}}, "PBEsol against r²SCAN": {"on_each_member's_sign": {"agree": 4, "disagree": 0}, "on_each_pair's_order": {"agree": 5, "disagree": 0, "too_close_to_tell": 1}, "mean_difference": -0.00375, "mean_absolute_difference_as_percent_of_the_mean_size": 0.5, "mean_absolute_difference_in_changes_between_members_as_percent_of_their_mean_size": 2.1}, "LAK against r²SCAN": {"on_each_member's_sign": {"agree": 4, "disagree": 0}, "on_each_pair's_order": {"agree": 4, "disagree": 0, "too_close_to_tell": 2}, "mean_difference": 0.0055, "mean_absolute_difference_as_percent_of_the_mean_size": 0.9, "mean_absolute_difference_in_changes_between_members_as_percent_of_their_mean_size": 3.4}}}, {"quantity": "one face's added resistivity times the film's thickness, in µΩ cm nm", "methods_and_checks": ["Plane-wave PAW DFT in the DFT code gave the probabilities with which the face reflects each Bloch state at the Fermi level of a half-infinite crystal into each other one. Boltzmann's equation then gave what that costs a current along the face, with the crystal's own band velocities and one mean free path for all states. Nothing is fitted. Structures were relaxed in r²SCAN (with rVV10 under a sheet), in cells about 1 nm wide, but for steps and ordered layers. A learned potential first relaxed any defects and roughness, and annealed or melted any cover that was laid at random, which may have ordered. All methods share those structures. Faces and their endings were chosen by their geometry, and not by their energies. drift_lost is 0 for a face that keeps every electron's velocity along it, and 1 for a diffuse one, and it passes 1 where electrons are turned back. One minus it is the specularity that gives a thick film the same resistivity under Fuchs' boundary condition on this crystal's own Fermi surface. That isn't the one that the free-electron formula would fit, nor the share that keeps its wavevector. The added resistivity times the thickness is for one such face on a film that is much thicker than the mean free path, and doesn't depend on that path. Both are means over the current's directions in the face, unless one is named. A point defect's cross-section is the rise in drift_lost over the flat bare face's, times the area for each defect. The atoms are frozen. Left out are roughness on scales beyond the cell, any conduction by surface states or by a covering layer itself, collisions while an electron lingers at the face, and a thin film's own quantised bands. This method missed its lab check. The main method differed from 14 measured rises in resistivity of thin single-crystal films, of 6 elemental metals, by a factor of 1.8 on average (all too low), with a guessed roughness or cover and the other face diffuse. In the one magnet it was over fourfold too low. It differed from 12 measured effects of covering or roughening a face by a factor of 2.0 on average, and on differences between one metal's covers did hardly better than predicting none. Nearly all of those measurements are from one laboratory. No compound has a firm check. Earlier calculations of scattering at faces missed too. For adsorbates in eight small cells, a cutoff of 570 eV, a thicker slab and a denser self-consistent mesh each moved drift_lost by at most 1.5%, four times the summed k-points by at most 3% (but one bare face's by 7%), and a deeper and finer relaxation by at most 6%. Cells 1.5 times as wide moved it by at most 3% for four rough faces and by +13% for an oxidised one, and raised four lone adsorbates' cross-sections by 0 to 23%. A smearing of 0.2 eV can itself change a face's reflections. Quantum wave packets, in tight-binding models fitted to DFT, were run on wide unrelaxed films 4 to 10 nm thick, with a lifetime of 15 fs. Their rise over the bulk's resistivity was the following multiple of this model's for the same finite film: 1.07 to 1.4 for rough Cu(111) and Cu(100), 1.4 to 1.6 for rough Rh(111), 1.6 to 2.4 for rough Mo(100), 0.8 to 0.9 for flat Cu(111), 1.2 to 1.3 for flat Rh(111), and 1.6 to 1.9 for flat Mo(100). On flat Cu(100) they gave a rise of 2 to 4%, where this model gives under 0.5%."], "members": [{"member": "Ru(0001)", "note": "Its two samples' drift_lost differs by 0.14.", "r²SCAN": 3.5, "PBEsol": 3.48, "LAK": 3.56}, {"member": "Ru(10-10), ending in Ru that lies 0.78 Å above the next layer", "r²SCAN": 5.47, "PBEsol": 5.44, "LAK": 5.53}, {"member": "Ru(10-11), ending in Ru that lies 0.34 Å above the next layer", "r²SCAN": 7.03, "PBEsol": 7.05, "LAK": 7.09}, {"member": "Ru(11-20)", "r²SCAN": 6.22, "PBEsol": 6.23, "LAK": 6.18}], "agreement": {"margin": 0.3, "all methods": {"on_each_member's_sign": {"agree": 4, "disagree": 0}, "on_each_pair's_order": {"agree": 6, "disagree": 0}}, "PBEsol against r²SCAN": {"on_each_member's_sign": {"agree": 4, "disagree": 0}, "on_each_pair's_order": {"agree": 6, "disagree": 0}, "mean_difference": -0.005, "mean_absolute_difference_as_percent_of_the_mean_size": 0.4, "mean_absolute_difference_in_changes_between_members_as_percent_of_their_mean_size": 1.6}, "LAK against r²SCAN": {"on_each_member's_sign": {"agree": 4, "disagree": 0}, "on_each_pair's_order": {"agree": 6, "disagree": 0}, "mean_difference": 0.035, "mean_absolute_difference_as_percent_of_the_mean_size": 1.0, "mean_absolute_difference_in_changes_between_members_as_percent_of_their_mean_size": 2.6}}}]}